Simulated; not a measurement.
{"formula": "Ba2LaNbO6", "space_group": "P2_1/c", "property": "refractive index and optical absorption", "method": {"name": "r²SCAN by independent particles, moved to HSE06's gap, without excitons, local fields, phonons or spin–orbit coupling", "program": "dft", "known_error": "In our tests on 54 crystals with direct gaps over 1.2 eV, it missed the refractive index measured below the gap by 3% on average, while Abbe numbers were about a quarter too high, and absorption near the edge was often only half the measured."}, "notes": ["r²SCAN misplaces the f levels of La, so the transitions from or to them are unreliable.", "The onsets share the error of HSE06's gap. In our tests on 35 oxides of early transition metals to which it gave over 4 eV, HSE06's gap was always wider than the measured one, mostly an edge of absorption, by 1.0 eV on average.", "The remaining notes are on the crystal's structure and ground state.", "In a wide-gap oxide of Ti, V, Nb, Ta, Mo or W, the gap in r²SCAN is typically 0 to 15% below the measured edge of absorption, by our tests."], "structure": {"cell": {"a": 6.163, "b": 6.097, "c": 10.537, "beta": 125.14}, "sites": [["Ba", "4e", 0.2585, 0.0098, 0.7519], ["La", "2a", 0, 0, 0], ["Nb", "2d", 0.5, 0, 0.5], ["O", "4e", 0.2022, 0.0065, 0.2736], ["O", "4e", 0.3017, 0.7186, 0.0389], ["O", "4e", 0.3266, 0.2433, 0.5395]], "relaxed_in": "r²SCAN", "starting_structure": "a calculated one from the Alexandria database"}, "values": {"refractive_index_at_long_wavelengths": 2.06, "electronic_permittivity": 4.24, "refractive_index_at_589_nm": 2.11, "refractive_index_at_589_nm_by_polarisation": {"along b": 2.1, "at 20° from c": 2.1, "at 15° from a": 2.12}, "birefringence_at_long_wavelengths": 0.018, "birefringence_at_589_nm": 0.02, "abbe_number": 31, "onset_of_direct_absorption_at_1_per_μm_eV": 4.87, "onset_above_band_gap_eV": 0.29, "onset_of_direct_absorption_at_10_per_μm_eV": 5.41, "direct_absorption_at_589_nm_per_μm": 0, "efficiency_of_an_ideal_solar_cell_0.5_μm_thick_by_direct_absorption_percent": 0.0}, "ground_state": {"method": "r²SCAN", "program": "dft", "energy_above_hull_meV_per_atom": 0, "magnetic_order": "none"}, "notes_on_the_results": {"notes": ["Every transition is moved up by 0.97 eV, which makes the least direct gap 4.67 eV, as in HSE06. The band gap in HSE06 is 4.59 eV, and without phonons nothing is absorbed between the two.", "The transition across r²SCAN's least direct gap, at Γ, is forbidden or nearly so: its Kane energy 2|p|²/m is under 0.01 eV. The first transition at that point whose mean Kane energy is 1 eV or more lies 0.80 eV higher.", "The polarisations' onsets lie close together: their spread, from where one reaches 1 per μm to where all do, is 0.05 eV.", "Up to 12 eV, the mean ε₂, smoothed by 0.1 eV, has peaks of 7.7 at 6.1 eV and 5.1 at 8.2 eV."]}, "run_times": {"this_property": ["HSE06 single point with band energies (20 atoms, 18 k-points, bands at 8 k-points): 22 s on 16 vCPUs (AMD EPYC).", "r²SCAN single point with independent-particle optics (20 atoms, 60 k-points, 30-point k-mesh for the optics, 201 bands, k·p interpolation between the k-points): 1.9 min on 4 vCPUs (AMD EPYC).", "r²SCAN single point with independent-particle optics (20 atoms, 60 k-points, 1 k-point for the optics, 91 empty bands): 33 s on 4 vCPUs (AMD EPYC).", "Together these used 16 vCPU-minutes."]}}